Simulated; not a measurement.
{"formula": "NbCoRu2", "space_group": "P4/mmm", "property": "magnetocrystalline anisotropy and orbital moments", "method": {"name": "r²SCAN with spin–orbit coupling, in the projected form, by second variation, summed by tetrahedra", "program": "dft", "known_error": "On 20 ferromagnetic metals in our tests, given their measured structures and orders, it had the measured easy direction for 16 and the anisotropy constant within a factor of two for 10, but another order can reverse its sign. r²SCAN has no unique form for spins that can tilt. On 60 random magnets with small cells, in the DFT code but with smearing, older PAW data and coarser k-meshes, the spin–orbit part in its multicollinear form, which we trust less, differed from the projected form's by a median of 21%, and had the other sign for 6. In the projected form, second variation came within 10% of self-consistent runs for 56 of the 58 of those that had both."}, "notes": ["The anisotropy is for 0 K, and includes the dipolar energy. We haven't tested the orbital moments against measurements.", "The remaining notes are on the crystal's structure and ground state.", "r²SCAN puts the magnetic metals Cr, Fe and Co too low in energy beside many of their compounds, so one that has been made can seem unstable, most of all where that element is among its competing phases.", "r²SCAN can give a metal moments that are too large, or that the real one lacks, and can choose the wrong order."], "caution": "The crystal's structure or ground state is in some doubt; see the notes after the results.", "structure": {"cell": {"a": 3.842, "c": 3.739}, "sites": [["Nb", "1a", 0, 0, 0], ["Co", "1c", 0.5, 0.5, 0], ["Ru", "2e", 0, 0.5, 0.5]], "relaxed_in": "r²SCAN", "starting_structure": "a calculated one from the Alexandria database"}, "values": {"anisotropy_constant_MJ_per_m3": 0.25, "anisotropy_energy_meV_per_magnetic_atom": 0.086, "easy_axis": "b", "hard_axis": "c", "direction_is_clear_of_the_k_point_error": true, "orbital_moments_μB": {"spins along b": {"Co": 0.075, "Ru": 0.014}, "spins along a": {"Co": 0.076, "Ru": 0.012}}}, "ground_state": {"method": "r²SCAN", "program": "dft", "energy_above_hull_meV_per_atom": 82, "magnetic_order": "antiferromagnetic"}, "notes_on_the_results": {"notes": ["In the calculated order, spins are parallel out to 3.74 Å, and opposed in half of the Co–Co pairs at 3.84 Å and in half at 5.36 Å. The real crystal's pattern can be another.", "Spin–orbit coupling is added to the collinear state by second variation. In r²SCAN the spin moments within atomic spheres are Co ±1.46; Ru ±0.10 and 0.00 μB.", "The easiest direction is b. Spins along a cost 0.086 meV per magnetic atom more, and along c, the hardest, 0.275. The barrier between the first two is K = 0.251 MJ/m³, to within about 0.048 from the k-points and how they are summed. The order has less symmetry than the crystal, and this is for the domain whose spins are reversed by the shortest step along b and kept by that along a.", "In meV per magnetic atom, the energy along a less that along b is made of +0.116 from spin–orbit coupling in second variation with smearing, −0.021 from removing the smearing and −0.009 from the dipolar fields between the atoms (without a sample's shape). Half the change in each element's spin–orbit energy is Nb −0.026, Co +0.090, Ru +0.047. That splits what two elements cause together equally between them, and would add up to the first part if second order were exact.", "Orbital moments are means over a site's atoms, projected on orthogonalised (Löwdin) atomic orbitals, in second variation, and positive where parallel to the atom's spin.", "The dipolar part is summed over the spin density of the run without spin–orbit coupling. It leaves out each atom's field on itself, taking an atom to be all the points that lie nearest to it.", "In its projected form, r²SCAN sees the spin density only along the direction that is being tested, so a tilt of the spins away from that direction has no exchange field.", "The finest k-mesh has 3,920 points. The directions' energies are summed on it by tetrahedra, which have no smearing but converge more slowly with the k-mesh. The density, the spin and orbital moments and the elements' shares have a Gaussian smearing of 0.1 eV. The PAW data and the cutoff, of 561 eV, are the defaults of the DFT code.", "The remaining notes are on the crystal's structure and ground state.", "In its magnetic order, a distortion strains the crystal by up to 0.6%, which is averaged out in the structure that is given."]}, "run_times": {"this_property": ["r²SCAN single point (8 atoms, 490 k-points, spin-polarised): 84 s on 4 vCPUs (Intel Xeon).", "NumPy and SciPy, dipolar sum over the spin density: 6 s on 4 vCPUs (Intel Xeon).", "r²SCAN single point with force-theorem magnetic anisotropy, continued from the converged state (8 atoms, 490 k-points, 3,920-point k-mesh for the non-self-consistent bands, spin-polarised): 12 min on 4 vCPUs (Intel Xeon).", "Together these used 54 vCPU-minutes."]}}